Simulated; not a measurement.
{"formula": "K2NaInBr4", "space_group": "P2/m", "property": "Bader charges", "method": {"name": "r²SCAN+rVV10, with Bader's analysis of the density", "program": "our DFT code", "known_error": "In our tests on over 100 crystals, our DFT code's and VASP's mean charges of an element differed by 0.01 e in the median, and by about 0.3 e at most, in perchlorates, where our DFT code's match a calculation with all the electrons."}, "notes": ["A Bader charge is not an oxidation state: in a salt it's usually smaller, and in an alloy it also counts how the atoms share the space.", "Our own script averages the atoms' charges, and gives any maximum of the density on a bond between two like atoms of a non-metal or metalloid to those atoms.", "The remaining notes are on the crystal's structure and ground state.", "The gap of a halide in r²SCAN+rVV10 is typically 25 to 35% too narrow, by our tests."], "structure": {"cell": {"a": 7.772, "b": 4.516, "c": 7.966, "beta": 109.18}, "sites": [["K", "1a", 0, 0, 0], ["K", "1f", 0, 0.5, 0.5], ["Na", "1e", 0.5, 0.5, 0], ["In", "1g", 0.5, 0, 0.5], ["Br", "2m", 0.2663, 0, 0.7694], ["Br", "2n", 0.2575, 0.5, 0.2349]], "relaxed_in": "r²SCAN+rVV10", "starting_structure": "a calculated one from the Alexandria database"}, "values": {"mean_charges_e": {"K": 0.83, "Na": 0.89, "In": 0.7, "Br": -0.82}, "mean_basin_volumes_Å3": {"K": 21.7, "Na": 10.6, "In": 30.8, "Br": 44.8}}, "ground_state": {"method": "r²SCAN+rVV10", "program": "our DFT code", "energy_above_hull_meV_per_atom": 42, "magnetic_order": "none"}, "run_times": {"this_property": ["Our DFT code, r²SCAN+rVV10 single point with Bader charges (8 atoms, 144 k-points): 21 s on 4 vCPUs (Intel Xeon)."]}}